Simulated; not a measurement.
{"formula": "Cu2FeSiSe4", "space_group": "I-42m", "property": "lattice thermal conductivity", "of": {"temperature_K": 300}, "method": {"name": "the phonons' Boltzmann equation with three-phonon, four-phonon and isotope scattering but none by spins, and wave-like tunnelling between branches, on forces from r²SCAN", "program": "The DFT code, phono3py 4.13 and FourPhonon 1.3, with our own scripts for the force constants", "known_error": "In our test of r²SCAN near 300 K on 44 crystals that are bonded in three dimensions, it lay typically 13% above single crystals' measured values and 50% above polycrystals', and one in ten was off by a factor of 2. None of those was a metal or a magnet, or held hydrogen."}, "notes": ["The crystal is taken as perfectly ordered, and any mixing of its elements on one kind of site, as in a solid solution, would usually lower the conductivity, and greatly if their masses differ widely.", "The conductivity is a mean over directions, for the perfect lattice as it is at 0 K, whether or not that survives to this temperature.", "The force constants were fitted to the forces in 68 randomly displaced supercells, with Born charges found by perturbation theory with PBEsol+U, on the crystal as relaxed in that, with a U of 3.5 eV on Fe.", "The strongest bonds set the cubic forces' share, which says little of a loosely held atom.", "The carriers' medians are weighted by the heat that each mode carries, and that of the free path needn't be the product of the other two. These medians follow whichever modes still carry the heat, so more scattering can raise them.", "Branches are counted from the lowest at each wavevector.", "The phonons' mesh has 1,210 wavevectors, and a listed mode's share of the heat is that of all its equivalent wavevectors together. The modes nearest Γ also stand for the longer waves that the mesh misses, so their shares, and those of the lowest frequencies, depend on the mesh.", "Tunnelling between branches is in the conductivity, and is left out of the shares of the heat and of the medians.", "The grains' walls are taken to scatter every phonon. The values by axis within one grain have the bulk crystal's tunnelling.", "The heat capacity and the diffusivity too are the vibrations' alone.", "Wavevectors q are in the reciprocal axes of the conventional cell.", "The remaining notes are on the crystal's structure and ground state.", "r²SCAN can choose the wrong magnetic order, or give one to a crystal that really has none."], "caution": "The crystal's structure or ground state is in some doubt; see the notes after the results.", "structure": {"cell": {"a": 5.563, "c": 10.885}, "sites": [["Cu", "4d", 0, 0.5, 0.25], ["Fe", "2a", 0, 0, 0], ["Si", "2b", 0, 0, 0.5], ["Se", "8i", 0.2384, 0.2384, 0.3758]], "relaxed_in": "r²SCAN", "starting_structure": "a calculated one from the Materials Project"}, "values": {"conductivity_W_per_m_K": 6.1, "conductivity_by_axis_W_per_m_K": {"a": 6.3, "b": 6.3, "c": 5.6}, "isotopically_pure_conductivity_W_per_m_K": 6.2, "conductivity_in_100_nm_grains_W_per_m_K": 2.7, "conductivity_by_axis_within_one_100_nm_grain_W_per_m_K": {"a": 3.0, "b": 3.0, "c": 2.3}, "frequency_below_which_heat_is_carried_in_100_nm_grains_cm-1": {"50%": 48, "90%": 109}, "percent_of_heat_by_the_lowest_three_branches_in_100_nm_grains": 69, "lattice_thermal_diffusivity_mm2_per_s": 3.3, "isochoric_heat_capacity_MJ_per_m3_K": 1.83, "heat_carriers": {"median_free_path_nm": 130, "median_speed_km_per_s": 2.3, "median_lifetime_ps": 54, "percent_of_heat_capacity_that_carries_half_the_heat": 0.38}, "frequency_below_which_heat_is_carried_cm-1": {"50%": 32, "90%": 80}, "percent_of_heat_by_frequency_cm-1": {"0 to 20": 19, "20 to 40": 45, "40 to 60": 19, "60 to 80": 6, "80 to 100": 4, "100 to 120": 2, "over 120": 4}, "percent_of_heat_by_branch": {"1": 32, "2": 31, "3": 23, "4": 1, "5": 2, "6": 4, "7 to 24": 8}, "modes_that_carry_the_most_heat": [{"branch": 3, "at": "q = (1/11, 0, 0)", "equivalent_wavevectors": 4, "frequency_cm-1": 23, "speed_km_per_s": 4.2, "lifetime_ps": 140, "percent_of_heat": 6.0}, {"branch": 2, "at": "q = (1/11, 0, 0)", "equivalent_wavevectors": 4, "frequency_cm-1": 15, "speed_km_per_s": 2.7, "lifetime_ps": 300, "percent_of_heat": 5.2}, {"branch": 1, "at": "q = (1/11, 0, 0)", "equivalent_wavevectors": 4, "frequency_cm-1": 14, "speed_km_per_s": 2.6, "lifetime_ps": 270, "percent_of_heat": 4.4}, {"branch": 3, "at": "q = (1/11, 0, 1/5)", "equivalent_wavevectors": 8, "frequency_cm-1": 38, "speed_km_per_s": 4.4, "lifetime_ps": 51, "percent_of_heat": 4.4}, {"branch": 1, "at": "q = (1/11, 0, 1/5)", "equivalent_wavevectors": 8, "frequency_cm-1": 15, "speed_km_per_s": 1.9, "lifetime_ps": 250, "percent_of_heat": 3.9}, {"branch": 2, "at": "q = (1/11, 0, 1/5)", "equivalent_wavevectors": 8, "frequency_cm-1": 23, "speed_km_per_s": 2.6, "lifetime_ps": 100, "percent_of_heat": 3.1}, {"branch": 2, "at": "q = (1/11, 1/11, 1/5)", "equivalent_wavevectors": 8, "frequency_cm-1": 21, "speed_km_per_s": 2.0, "lifetime_ps": 160, "percent_of_heat": 2.5}, {"branch": 2, "at": "q = (0, 0, 1/5)", "equivalent_wavevectors": 2, "frequency_cm-1": 16, "speed_km_per_s": 2.6, "lifetime_ps": 260, "percent_of_heat": 2.3}], "heat_capacity_weighted_anharmonic_linewidth_percent_of_frequency": 1.8, "cubic_forces_at_classical_thermal_displacements_percent_of_harmonic": 21, "four_phonon_percent_of_heat_carrying_phonons_scattering": 14, "tunnelling_percent_of_conductivity": 2}, "ground_state": {"method": "r²SCAN", "program": "dft", "energy_above_hull_meV_per_atom": 19, "magnetic_order": "antiferromagnetic"}, "notes_on_the_results": {"notes": ["The forces are those of the antiferromagnetic state that was calculated, at 0 K. Its spins then have less symmetry than the crystal, so the fit averages the force constants over their domains, and misses the harmonic forces by 0.9%. Heat that the spins carry is left out, and so is their scattering of phonons. That scattering would lower the lattice's part, above all where the spins are disordered. In our test at 300 K, MnF₂, MnO and MnTe, and NiO and Fe₂O₃ with a U, came out at 0.7 to 1.4 times their measured conductivities, but Cr₂O₃ at 3.4 times.", "The conductivity would be 17% higher without four-phonon scattering, and 1% lower in the relaxation-time approximation.", "Our own correction for the longest sound waves, which phono3py's mesh samples poorly, gives 17% of the conductivity.", "Tunnelling isn't calculated again for the mean values without four-phonon scattering, with one isotope of each element and in grains, but is held at 0.12 W/(m K).", "By the fitted force constants, the lowest optical mode at Γ is 69 cm⁻¹, moving the atoms mostly perpendicular to c, with 46% of its kinetic energy on Se, 32% on Cu and 21% on Fe; and the lowest mode of the waves that double the cell, at q = (1/2, 1/2, 0), is 50 cm⁻¹, moving the atoms mostly perpendicular to c, with 55% of its kinetic energy on Cu and 45% on Se.", "A separate calculation of its harmonic spectrum, by frozen waves, found no imaginary mode at its own wavevectors.", "The remaining notes are on the crystal's structure and ground state.", "Without a U, the gap in r²SCAN of a compound with moments on an open d shell can be several times too narrow."]}, "run_times": {"this_property": ["Drawing of randomly displaced supercells: 1 s on 4 vCPUs (Intel Xeon).", "r²SCAN single point, 72 runs (spin-polarised): from 33 s (48 atoms, 6 k-points) to 2.8 min (80 atoms, 12 k-points) on 16 vCPUs (AMD EPYC), summing to 92 min.", "PBEsol+U single point, 4 runs (16 atoms, spin-polarised): from 10 s (24 k-points, light settings) to 32 s (30 k-points) on 4 vCPUs (AMD EPYC), summing to 71 s.", "PBEsol+U single point, 2 runs (16 atoms, spin-polarised): 16 s (120 k-points) and 30 s (160 k-points) on 16 vCPUs (AMD EPYC).", "PBEsol+U search for the lowest filling of the orbitals, 2 runs (16 atoms, spin-polarised, light settings): 26 s (12 k-points) and 43 s (15 k-points) on 4 vCPUs (AMD EPYC).", "PBEsol+U relaxation (16 atoms, 64 k-points, spin-polarised, 5 steps): 21 s on 16 vCPUs (AMD EPYC).", "PBEsol+U single point with band energies, 2 runs (16 atoms, 120 k-points, spin-polarised): 22 s (bands at 20 k-points) and 66 s (bands at 141 k-points) on 16 vCPUs (AMD EPYC).", "PBEsol+U DFPT permittivity and Born charges with their ground state, 2 runs (16 atoms, spin-polarised): 8.0 min (81 k-points, 160-point k-mesh for the field's response in a reduced basis) and 3.7 h (288 k-points) on 32 vCPUs.", "phono3py and FourPhonon, phonon Boltzmann transport with three-phonon scattering and randomly sampled four-phonon processes, after a fit of force constants to given forces (8 atoms, 1,210 three-phonon q-points): 3.2 min on 16 vCPUs (AMD EPYC).", "Together these used 149 vCPU-hours."]}}